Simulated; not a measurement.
{"formula": "Nb6MoRh", "space_group": "I4/mmm", "property": "optical response and colour of a metal", "method": {"name": "r²SCAN", "program": "dft", "known_error": "In our tests on 21 metals, its reflectance near 633 nm missed the measured one by 4 percentage points in the median, but by 19 to 28 in copper, TiN and AuAl₂, and in an earlier test by 38 in VN."}, "notes": ["The spectrum is that of independent particles, without local fields or spin–orbit coupling. The free electrons' damping isn't calculated, but taken as 0.1 eV. The transitions between bands are smeared by 0.1 eV, and their lifetimes, which would smooth peaks and dips, are left out.", "A reflectance is a flat surface's at normal incidence, and the colour is that of its mirror reflection in daylight. They and ε are means over polarisations. The film is free-standing and has that mean ε, and the sunlight is AM1.5G. The sphere is far smaller than the wavelength, and a value for a range is a mean over photon energy.", "The lowest plasmon is taken as the first energy at which ε₁ rises through zero with an ε₂ under 2, or under 5 if that zero is sharp. The strongest peak of energy loss can lie far higher. Over 8 eV ε₁ often grazes zero, so the plasmon can be many eV wide, and another zero could have counted. Its energy hasn't been tested against measurement."], "values": {"unscreened_plasma_energy_of_free_electrons_eV": 5.74, "least_unscreened_plasma_energy_over_polarisations_eV": 4.73, "polarisation_of_plasmon_and_onset": "across c", "lowest_plasmon_eV": 10.76, "interband_onset_eV": null, "reflectance_percent": {"450 nm": 58, "550 nm": 62, "633 nm": 65, "650 nm": 66}, "permittivity_at_633_nm": {"ε1": -9.0, "ε2": 29}, "interband_ε2": {"0.5 eV": 91, "0.75 eV": 69, "1 eV": 61, "1.25 eV": 45, "1.5 eV": 39, "2 eV": 28, "3 eV": 21, "5 eV": 15}, "plasmonic_quality_−ε1/ε2_at_633_nm": 0.3, "colour_CIELAB": {"L*": 83, "a*": 1, "b*": 4, "C*": 4}, "sunlight_absorbed_by_an_opaque_piece_percent": 32, "daylight_through_a_10_nm_film_percent": 16, "width_of_hyperbolic_range_eV": 0.0, "absorption_of_a_small_sphere_in_water_um2_per_um3": {"400 to 700 nm": 11, "700 to 1350 nm": 3.1}, "mean_interband_ε2_from_800_to_2500_nm": 58}, "structure": {"cell": {"a": 4.577, "c": 13.074}, "sites": [["Nb", "4e", 0, 0, 0.248], ["Nb", "8g", 0, 0.5, 0.1226], ["Mo", "2a", 0, 0, 0], ["Rh", "2b", 0, 0, 0.5]], "relaxed_in": "r²SCAN", "starting_structure": "a calculated one from the Alexandria database"}, "ground_state": {"method": "r²SCAN", "program": "dft", "energy_above_hull_meV_per_atom": 26, "magnetic_order": "none"}, "notes_on_the_results": {"notes": ["The free electrons' plasma energy is 5.74 eV (6.2 across c and 4.7 along c). The plasmon is given for light polarised across c, where the crystal conducts best. With the transitions between bands, the lowest plasmon lies at 10.76 eV, where that polarisation's ε₁ rises through zero and ε₂, with the free electrons' part, is 1.3.", "For light polarised across c, the ε₂ of the transitions between bands is already over 1 at 0.3 eV, the lowest energy that is looked at, so no onset is given. A clear window, in which it stays under 1 just above the plasmon, is looked for only where the plasmon lies under 5 eV.", "At 633 nm, depending on the polarisation, it reflects 64% across c and 69% along c, a contrast of 5 points.", "The absorption of a small sphere of it in water has no strong, clear peak between 0.5 and 5 eV, but rises to 32 μm² per μm³ by 5 eV. The sphere's plasmon needs ε₁ near −3.5 and a small ε₂.", "From 4.20 eV to 4.30 eV, ε₁ is negative for one polarisation and positive for another. But to count as hyperbolic it has to be larger in size than ε₂ in both, and no such range is 0.05 eV wide. Within that stretch it comes nearest at 4.24 eV, where ε is −2.9 + 18i across c and 0.14 + 18i along c."]}, "run_times": {"this_property": ["r²SCAN single point with independent-particle optics (8 atoms, 512 k-points, 137 bands, k·p interpolation between the k-points): 94 s on 4 vCPUs (AMD EPYC)."]}}